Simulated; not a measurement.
{"formula": "SrCl2·2H2O", "space_group": "C2/c", "property": "lattice thermal conductivity", "of": {"temperature_K": 600}, "method": {"name": "the phonons' Boltzmann equation with three-phonon, four-phonon and isotope scattering, and wave-like tunnelling between branches, on forces from r²SCAN+rVV10", "program": "The DFT code, phono3py 4.13 and FourPhonon 1.3, with our own scripts for the force constants", "known_error": "In our tests near 300 K, some in PBEsol, crystals that were too anharmonic for this method or had imaginary modes came out at 0.3 to 4 times the measured value."}, "notes": ["Wavevectors q are in the reciprocal axes of the conventional cell.", "The remaining notes are on the crystal's structure and ground state.", "The gap in r²SCAN+rVV10 is typically 20 to 30% too narrow, by our tests."], "caution": "Some of these results are doubtful; see the notes after them.", "values": {"conductivity_W_per_m_K": null}, "structure": {"cell": {"a": 11.596, "b": 6.359, "c": 6.633, "beta": 106.23}, "sites": [["Sr", "4e", 0, 0.2391, 0.25], ["O", "8f", 0.1094, 0.0837, 0.9734], ["H", "8f", 0.1222, 0.1966, 0.8799], ["H", "8f", 0.1904, 0.0466, 0.057], ["Cl", "8f", 0.1477, 0.4068, 0.6564]], "relaxed_in": "r²SCAN+rVV10", "starting_structure": "a measured one, of the deuterated compound, from the Crystallography Open Database"}, "ground_state": {"method": "r²SCAN+rVV10", "program": "dft", "energy_above_hull_meV_per_atom": 0, "magnetic_order": "none"}, "notes_on_the_results": {"notes": ["The conductivity isn't settled, since the calculation gives its phonons a mean width of 34.7% of their frequencies, counting none as over 100%, which is too wide for the method, whose limit is 8%. That width may be the method's error, since the crystal has stiff bonds, with phonons up to 3592 cm⁻¹, and where such bonds swing, as in a molecular ion, this method can overstate four-phonon scattering. Without four-phonon scattering, whose calculated rates are unsure once they are so high, the mean width would be 7.8%. The fitted force constants give no imaginary phonon.", "Much of the heat would pass by tunnelling between modes, which this method overestimates in a crystal of weakly bound layers, chains or molecules. The solution itself came to 1.93 W/(m K), as a mean over directions. That and the figures below may be far off, and count as no values. In our tests, crystals that were too anharmonic mostly came out at 0.4 to 0.9 times their measured conductivities, but CuI at 4 times. The force constants were fitted to the forces in 78 randomly displaced supercells, with Born charges found by perturbation theory with r²SCAN.", "By direction, the solution came to 1.94 W/(m K) along a, 1.61 along b and 1.83 along c, and its principal values are 1.36, 1.61 and 2.82. The lowest lies 35° from c. The lowest isn't settled, since much of it is tunnelling between modes, which this method overestimates across weakly bound layers or chains.", "The heat capacity is 2.41 MJ/(m³ K). In displacements as large as classical thermal motion's, the cubic forces are 29% of the harmonic ones. The strongest bonds set that figure, which says little of a loosely held atom. Over all the modes, most of which carry little heat, the phonons' widths are on average 34.7% of their frequencies, and would be 7.8% without four-phonon scattering. Four-phonon collisions make 44% of the scattering of those that carry the heat.", "Half of the heat is carried by phonons below 46 cm⁻¹, and nine tenths below 137, in a spectrum that reaches 3592 and whose widest gap runs from 1653 to 3324. Half is carried by free paths of over 2.7 nm, in modes that hold 0.65% of the heat capacity. Half is carried by phonons that are faster than 2.3 km/s, and half by those that live longer than 1.0 ps. These medians follow whichever modes still carry the heat, so more scattering can raise them.", "By frequency, 43% of the heat is carried below 40 cm⁻¹, and from there, in steps of 20 cm⁻¹, the shares are 16, 16, 7, 5, 4, 2 and 3%, with 5% above 180. By branch, counted from the lowest at each wavevector, the first 6 carry 10, 21, 31, 17, 3 and 1%, and the other 48 together 17%.", "These are the 8 modes with the largest shares of the heat on this mesh of 490 wavevectors, each with its number of equivalent wavevectors, its frequency, speed and lifetime, and their joint share: branch 3 at q = (0, 0, 1/7), ×2, 37 cm⁻¹, 4.8 km/s, 5.8 ps, 6.4%; branch 3 at q = (1/5, 0, −1/7), ×2, 36 cm⁻¹, 4.5 km/s, 6.3 ps, 5.9%; branch 3 at q = (1/5, 0, 0), ×2, 23 cm⁻¹, 4.0 km/s, 7.8 ps, 4.6%; branch 2 at q = (0, 0, 1/7), ×2, 24 cm⁻¹, 3.1 km/s, 5.6 ps, 2.6%; branch 3 at q = (0, 1/7, 0), ×2, 35 cm⁻¹, 4.5 km/s, 2.2 ps, 2.3%; branch 2 at q = (0, 1/7, 0), ×2, 24 cm⁻¹, 3.1 km/s, 4.5 ps, 2.3%; branch 2 at q = (0, 1/7, 1/7), ×4, 26 cm⁻¹, 2.3 km/s, 4.7 ps, 2.1%; branch 4 at q = (0, 1/7, 1/7), ×4, 55 cm⁻¹, 4.6 km/s, 1.1 ps, 1.8%. The modes nearest Γ also stand for the longer waves that the mesh misses, so their shares, and those of the lowest frequencies, depend on the mesh. The four-phonon rates are sampled at random, so the lifetime and share of a mode that is scattered mostly that way can be far off.", "It would be 18% higher without four-phonon scattering, the same with one isotope of each element, and the same by relaxation times, which treat every collision as resisting the flow. Tunnelling between modes gives 85% of it, or 1.6 W/(m K), which is left out of the shares of the heat above. Our own correction for the longest sound waves, which phono3py's mesh samples poorly, gives 2% of the conductivity. In grains of 100 nm, whose walls scatter every phonon, it is 1.91 W/(m K), or 99% as much. That includes 1.6 W/(m K) of tunnelling, which was calculated again with the walls' scattering added to the modes' widths. Of the heat in those grains, tunnelling aside, half is carried below 52 cm⁻¹ and nine tenths below 142, and the lowest three branches carry 60%. Tunnelling isn't calculated again for the mean values without four-phonon scattering and with one isotope of each element, but is held at 1.6 W/(m K).", "By the fitted force constants, the lowest optical mode at Γ is 47 cm⁻¹, with 76% of its kinetic energy on Sr and 12% on Cl; and the lowest mode of the waves that double the cell, at q = (1/2, 1/2, 0), is 36 cm⁻¹, moving the atoms mostly along a, with 59% of its kinetic energy on Sr and 30% on Cl. Under 40 cm⁻¹ the fit can be off by tens of cm⁻¹, and can hide a weak instability. A mode can be low because its atoms are heavy, so these shares needn't show which atom is held most loosely.", "At 600 K its phonons are strongly damped. Heat then also shifts their frequencies, which is left out, and can change the value by a third or more. The widths and the four-phonon share may be too high, and the conductivity too low, since the crystal has stiff bonds, with phonons up to 3592 cm⁻¹, and where such bonds swing, as in a molecular ion, this method can overstate four-phonon scattering. Hydrogen's zero-point motion is large, and its effect on the force constants is left out. In our test, r²SCAN gave LiH 1.5 times its measured conductivity, and NaH 3 times a pressed pellet's.", "A separate calculation of its harmonic spectrum, by frozen waves, found no imaginary mode at its own wavevectors."]}, "run_times": {"this_property": ["Drawing of randomly displaced supercells: 2 s on 4 vCPUs (AMD EPYC).", "r²SCAN+rVV10 single point, 76 runs: from 4 s (72 atoms, 4 k-points) to 18 s (90 atoms, 12 k-points) on 16 vCPUs (AMD EPYC), summing to 12 min.", "r²SCAN+rVV10 single point, 6 runs (54 atoms, 4 k-points): 10 to 15 s each on 4 vCPUs (AMD EPYC), summing to 79 s.", "r²SCAN DFPT permittivity and Born charges with their ground state (18 atoms, 48 k-points, further k-points of its own for the field's response): 13 s on 16 vCPUs (AMD EPYC).", "phono3py and FourPhonon, phonon Boltzmann transport with three-phonon scattering and randomly sampled four-phonon processes, after a fit of force constants to given forces (18 atoms, 490 three-phonon q-points): 6.3 min on 16 vCPUs (Intel Xeon).", "Together these used 5.0 vCPU-hours."]}}